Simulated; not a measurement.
{"material": "amorphous Ta₇₆Ti₁₄Ge₁₀ oxide", "family": "optical oxide films and glasses", "design": {"base": "Ta", "second": "Ge", "second_percent": 10, "third": "Ti", "third_percent": 14, "fourth": null, "fourth_percent": 0}, "nominal_atomic_percent": {"Ge": 2.96, "O": 70.41, "Ta": 22.49, "Ti": 4.14}, "method": "One cell of this glass, which learned potentials quenched from the melt and DFT then relaxed. One cell's values scatter about the glass's. Springs kept the hot anions from pairing. So fast a quench leaves more disorder than a real glass has, and the composition may really crystallise or unmix. VASP then calculated the cells in r²SCAN+rVV10 at one k-point, without spin. A cell counts as relaxed if no force is over 0.15 eV/Å. A learned potential proposes how the ions follow a strain or a field, and directions in which it slides are pinned. That can leave one cell's modulus a fifth too high. The moduli are Voigt's averages, an upper bound. Neighbours are counted within 1.32 times the cation's usual distance to its three nearest anions, and their means are over the cations. The mean bond length averages each kind of bond's median. The formation energy is from the elements' crystals and molecules, whose runs had their own cutoff and k-meshes, with no correction. The electrons' responses are plain r²SCAN's. The spectrum is of independent electrons on a finer mesh, with the empty bands raised by HSE06's shift. Tauc's line is fitted where α is 30,000 to 200,000 per cm, and no gap is given where it ends well below the cells' lowest transitions. The index is at 633 nm, from ε∞ in a finite field, with that spectrum's dispersion.", "check_against_measurements": {"summary": "Against measurements on dense films and bulk glasses of oxides and oxynitrides, this method's mean error, and its root-mean-square error in a change, were: density 1% low and 5% (45 cases); Young's modulus 18% low and 21% (29 cases); index 1% high and 3% (34 cases); dielectric constant κ 3% low and 37% (76 cases); Tauc gap 13% low and 23% (31 cases, and 1 with no value). Over amorphous materials of all sorts, they were 1% high and 2% for 50 bond lengths, and 1% high and 13% for 53 coordination numbers. No formation energy or thermal conductivity was compared.", "properties": {"density": {"bar": "met", "least_change_taken_as_resolved": "12%"}, "Young's modulus": {"bar": "missed, with an error in a change of 21% (23% among films), against a bar of 11% and 64% for predicting no change", "least_change_taken_as_resolved": "26%"}, "refractive index": {"bar": "missed, with an error in a change of 4.1% among films, against a bar of 3.5% and 19% for predicting no change", "least_change_taken_as_resolved": "7%"}, "dielectric constant κ": {"bar": "missed, with an error in a change of 37% (45% among films), against a bar of 15% and 90% for predicting no change", "least_change_taken_as_resolved": "57%"}, "Tauc gap": {"bar": "missed, with an error in a change of 23%, against a bar of 9% and 39% for predicting no change", "least_change_taken_as_resolved": "26%"}, "mean bond length": {"bar": "missed, with an error in a change of 2.7% among films, against a bar of 2% and 22% for predicting no change", "least_change_taken_as_resolved": "4%"}, "mean coordination number": {"bar": "missed, with an error in a change of 13% (15% among films), against a bar of 10% and 69% for predicting no change", "least_change_taken_as_resolved": "17%"}}}, "atoms_in_the_cell": {"Ge": 3, "O": 69, "Ta": 22, "Ti": 4}, "density_g_per_cm3": 6.902, "youngs_modulus_gpa": 94.341, "mean_coordination": 5.448, "mean_bond_length_angstrom": 1.93, "formation_energy_ev_per_atom": -2.934, "static_dielectric_constant": 18.127, "refractive_index": 2.113, "tauc_gap_ev": 4.446, "bulk_modulus_gpa": 67.304, "shear_modulus_gpa": 37.248, "electronic_dielectric_constant": 4.283, "hse06_gap_between_levels_at_gamma_ev": 4.44, "failures": [], "structure_from_the_learned_potential": {"cubic_cell_side_angstrom": 10.966, "positions_angstrom": {"Ge": [[0.445, 7.087, 9.006], [0.8, 7.929, 5.301], [4.804, 6.901, 8.346]], "O": [[4.107, 9.81, 9.109], [1.896, 2.019, 2.173], [4.12, 1.759, 8.449], [1.673, 4.896, 1.68], [3.618, 10.825, 2.508], [6.226, 0.669, 6.494], [7.699, 5.089, 2.649], [2.072, 0.652, 4.53], [3.74, 1.625, 0.075], [10.131, 6.297, 2.375], [0.674, 6.177, 5.076], [3.172, 5.796, 5.597], [1.899, 8.806, 1.271], [10.167, 10.213, 9.861], [10.477, 9.871, 1.542], [9.749, 7.46, 9.154], [4.301, 7.969, 6.973], [8.433, 7.213, 0.473], [9.683, 4.12, 0.382], [7.221, 3.126, 0.765], [1.85, 3.442, 4.776], [5.82, 7.734, 9.481], [8.508, 1.084, 10.964], [6.02, 0.003, 4.032], [5.48, 5.297, 1.288], [1.508, 8.518, 6.854], [9.468, 4.163, 8.76], [8.252, 2.186, 5.794], [7.181, 2.867, 8.801], [1.857, 0.195, 8.199], [6.752, 8.426, 5.399], [5.552, 5.56, 7.547], [7.684, 7.491, 7.631], [10.646, 3.441, 3.116], [3.445, 4.587, 10.661], [5.577, 1.927, 2.034], [10.063, 7.951, 6.09], [8.013, 10.395, 2.347], [4.621, 8.839, 0.605], [8.752, 8.226, 3.465], [2.492, 8.099, 4.473], [10.459, 0.859, 3.706], [5.79, 3.065, 6.52], [3.265, 6.512, 8.974], [0.93, 5.929, 7.778], [7.606, 9.282, 10.031], [0.255, 9.182, 4.172], [8.498, 10.142, 4.859], [6.03, 10.88, 0.621], [1.609, 0.294, 10.816], [0.882, 5.878, 10.252], [6.577, 0.291, 9.077], [6.215, 3.699, 4.252], [1.316, 8.568, 9.493], [3.606, 6.811, 2.34], [7.373, 5.547, 9.867], [3.656, 10.322, 6.262], [8.635, 10.054, 7.613], [9.414, 1.545, 8.227], [4.485, 1.745, 4.608], [4.692, 8.931, 3.868], [4.039, 3.64, 2.413], [5.625, 6.186, 4.784], [7.684, 1.879, 3.2], [2.607, 4.147, 7.533], [6.549, 7.852, 2.448], [10.848, 3.591, 6.404], [1.575, 2.977, 9.582], [8.09, 4.718, 6.404]], "Ta": [[6.17, 3.901, 2.252], [4.116, 7.318, 5.159], [1.519, 4.789, 6.065], [7.305, 1.033, 1.474], [2.591, 1.457, 9.506], [6.601, 1.783, 4.889], [3.582, 8.657, 2.055], [10.809, 4.697, 1.777], [9.851, 10.094, 3.346], [2.787, 9.612, 7.737], [8.642, 0.153, 9.227], [3.894, 0.033, 4.481], [8.206, 6.844, 2.236], [7.895, 7.438, 9.538], [6.88, 9.246, 3.716], [2.218, 4.873, 9.265], [1.005, 2.068, 3.758], [0.664, 9.735, 0.042], [8.146, 3.907, 10.103], [8.44, 8.732, 6.369], [6.299, 4.8, 5.981], [9.221, 3.182, 7.125]], "Ti": [[3.543, 5.122, 1.458], [5.703, 9.745, 10.181], [3.741, 1.698, 1.816], [5.885, 1.677, 7.944]]}}, "structure_relaxed_by_dft": {"cubic_cell_side_angstrom": 10.975, "positions_angstrom": {"Ge": [[0.269, 6.752, 9.231], [0.732, 7.968, 5.562], [4.689, 6.885, 8.263]], "O": [[4.061, 9.843, 9.047], [1.936, 2.095, 1.911], [4.139, 1.662, 8.301], [1.802, 5.372, 1.855], [3.736, 10.866, 2.343], [6.308, 0.646, 6.456], [7.697, 5.16, 2.744], [2.119, 0.74, 4.243], [3.88, 1.463, 10.874], [10.099, 6.462, 2.126], [0.664, 6.193, 5.302], [3.2, 5.606, 5.341], [2.028, 8.816, 1.421], [10.165, 10.202, 9.996], [10.53, 9.714, 1.661], [9.592, 7.146, 9.211], [4.156, 7.88, 6.887], [8.132, 7.231, 0.47], [9.56, 4.245, 0.374], [7.15, 3.188, 0.742], [1.762, 3.42, 4.706], [5.734, 7.769, 9.368], [8.495, 1.193, 10.96], [6.048, 0.146, 3.93], [5.51, 5.4, 1.393], [1.391, 8.473, 7.176], [9.494, 4.166, 8.8], [8.3, 2.219, 5.783], [7.269, 2.804, 8.735], [1.867, 0.065, 8.044], [6.707, 8.627, 5.426], [5.49, 5.482, 7.638], [7.612, 7.518, 7.593], [10.834, 3.624, 2.76], [3.368, 4.428, 10.832], [5.545, 1.971, 1.978], [9.985, 7.92, 6.192], [8.088, 10.542, 2.4], [4.696, 8.793, 0.494], [8.735, 8.291, 3.48], [2.41, 8.164, 4.834], [10.482, 0.957, 3.564], [5.847, 3.05, 6.532], [3.287, 6.373, 9.132], [0.96, 5.746, 7.977], [7.593, 9.268, 9.988], [0.215, 9.279, 4.425], [8.534, 10.228, 4.891], [6.098, 10.871, 0.616], [1.709, 0.079, 10.736], [0.773, 5.47, 10.435], [6.592, 0.286, 9.085], [6.19, 3.798, 4.31], [1.057, 8.16, 9.914], [3.814, 6.955, 2.772], [7.24, 5.484, 9.804], [3.733, 10.434, 6.147], [8.657, 10.084, 7.662], [9.501, 1.504, 8.256], [4.528, 1.838, 4.67], [4.635, 9.114, 3.898], [4.06, 3.678, 2.442], [5.777, 6.309, 4.971], [7.611, 2.108, 3.154], [2.724, 4.148, 7.501], [6.49, 7.989, 2.502], [10.895, 3.572, 6.478], [1.686, 2.792, 9.475], [8.129, 4.729, 6.506]], "Ta": [[6.192, 3.921, 2.318], [4.009, 7.155, 4.776], [1.533, 4.712, 6.078], [7.297, 1.088, 1.474], [2.642, 1.217, 9.373], [6.621, 1.873, 4.912], [3.761, 8.808, 2.026], [10.95, 4.98, 1.467], [9.902, 10.136, 3.424], [2.935, 9.535, 7.533], [8.683, 0.148, 9.289], [3.906, 0.149, 4.387], [8.127, 6.908, 2.255], [7.729, 7.363, 9.512], [6.899, 9.388, 3.743], [2.279, 4.701, 9.291], [0.982, 2.188, 3.492], [0.664, 9.593, 0.133], [8.111, 3.892, 10.106], [8.393, 8.796, 6.402], [6.34, 4.853, 6.072], [9.249, 3.154, 7.192]], "Ti": [[3.605, 5.16, 1.535], [5.744, 9.785, 10.119], [3.748, 1.694, 1.609], [5.921, 1.648, 7.893]]}}, "run_times": ["melt and quench on the learned potential PET-MAD-S 1.6 (with VASP's single points, to correct its pressure), 6 runs (98 atoms): 8,061 to 12,306 s each on 4 vCPUs (AMD EPYC).", "r²SCAN+rVV10 relaxation in VASP, 6 runs (98 atoms): 670 to 5,166 s each on 16 vCPUs (AMD EPYC, Intel Xeon).", "r²SCAN response to a field in VASP, 4 runs (98 atoms): 1,367 to 2,486 s each on 16 vCPUs (AMD EPYC, Intel Xeon).", "r²SCAN+rVV10 force constants in VASP, 4 runs (98 atoms): 969 to 2,030 s each on 16 vCPUs (AMD EPYC, Intel Xeon).", "r²SCAN+rVV10 elastic constants in VASP, 6 runs (98 atoms): 2,000 to 2,940 s each on 16 vCPUs (AMD EPYC, Intel Xeon).", "HSE06 levels in VASP, 4 runs (98 atoms): 221 to 296 s each on 16 vCPUs (AMD EPYC, Intel Xeon).", "r²SCAN optical spectrum in VASP, 4 runs (98 atoms): 527 to 928 s each on 16 vCPUs (AMD EPYC, Intel Xeon)."]}